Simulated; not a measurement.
{"property": "hyperfine couplings of a paramagnetic defect, as ESR and ENDOR would see them", "host": "rock-salt MgO", "formula": "MgO", "defect": "Sc on a site of Mg", "symbol": "Sc_Mg", "charge": 0, "spin_S": "1/2", "method": "Every coupling is calculated by DFT, and not measured, in the plane-wave PAW program VASP 6.6.1 (a patched build), with the tensors as in Szász, Hornos, Marsman and Gali (Phys. Rev. B 88, 075202). Each is under its method's name: the screened hybrid HSE06; DD-PBE0, an unscreened hybrid with a share of 1/ε∞ = 0.333 of exact exchange (with ε∞ from r²SCAN in our DFT code); the meta-GGA r²SCAN; or the GGA PBEsol. With less exact exchange a trapped carrier tends to spread further. The cell has 160 sites, on r²SCAN's lattice from our DFT code, with the Γ point alone, a cutoff of 405 eV and the PAW files Mg_pv, O and Sc_sv. The starting structure and the spin came from an earlier search over sites, shapes and spins, in r²SCAN and HSE06 in our DFT code. HSE06 relaxed it at that spin, aiming at forces under 0.05 eV/Å. Each method was then made self-consistent at that one structure and spin, from HSE06's orbitals. The contact term includes VASP's perturbative term for the core's polarisation at O and Sc, which VASP finds with a GGA's potential in every method. It leaves out the frozen core's polarisation at Mg. The calculation is scalar-relativistic, with no spin–orbit coupling, and so has no g shift and no orbital term. It has no vibrations either. Nuclear spins, moments and abundances are from EasySpin's table, after Stone (IAEA INDC(NDS)-0658 and 0650).", "lab_check": "Couplings of a host's own d metal, or of a guest like it, with spin in its d shell are hardly checked, and may be as poor as those of other transition metals. For transition-metal guests' own nuclei, the method missed its check against 28 measured couplings: HSE06's median error in a coupling's size was 39%, with 8 within 30%. DD-PBE0's was 39%, r²SCAN's 51% and PBEsol's 48%. Even the 16 d³ and d⁵ ions of V to Fe, which have little orbital moment, were all too small in size in HSE06, by 30 to 57%. The 5 d⁷ and d⁸ ions of Co, Ni and Cu, whose orbital term is left out, were all too large, by 15 to 216%. For nuclei other than transition-metal guests' own, the method passed its check against 73 measured couplings of 45 centres: HSE06's median error in a coupling's size was 7%, with 65 within 30%. DD-PBE0's was 7%, r²SCAN's 10% and PBEsol's 19%. HSE06's median error in 16 measured quadrupole couplings' sizes was 8%, and 58 of 71 centres had the point group of their source's model. Signs weren't checked, and many of the measured values were read from abstracts or from others' tables. Another 8 measured centres have no finished calculation.", "known_error": "In tests in HSE06 on a few centres, the largest coupling of the atom with the most spin changed by up to 7% in a cell twice as large (5 centres, in SiC, AlN, Si₃N₄ and HfO₂), by up to 3% with a higher cutoff and finer grids (9 centres), and by under 1% when relaxed further (10). In the first two of those tests, weaker couplings changed by up to 11% and 6%. All of those were at the Γ point. For five more centres in smaller cells of InGaZnO₄, In₂O₃ and ZnO, three of them at a mean-value point, the higher cutoff and finer grids changed none by over 4%. In narrower gaps the spin reaches further, and the errors are larger: for Se⁺ in Si, in PBEsol, 512 sites on a mesh changed the nearest Si's coupling by about 20%, and a weaker one by over a factor of two. Each PAW file was tested on a few small radicals or free ions, against all-electron X2C in PySCF in the same functional, with the coupling's operator by our own code. Each isotope below has VASP's error in a for the worst test with s-like spin, and for the worst with pure p or d spin, whose a comes from polarisation alone, where there was such a test. Those errors are percentages of the all-electron HSE06 value, and a positive one lies on the side away from zero. With p or d spin, much of r²SCAN's and PBEsol's difference from HSE06 in a is this error in the core's treatment, so b and the atoms' spins compare the functionals more fairly. The field gradients weren't tested in that way. Quadrupole couplings of B, Zn, Ga, Ge and In may be somewhat off. Searching 61 defects again, with three times the random moves, found a lower state at 7 of their 183 stable charges (4%).", "definitions": "Couplings are for H = S·A·I, with the state's whole spin S, and include the sign of the isotope's magnetic moment. The isotropic part a is the contact term. The axial part b is half of the dipolar principal value of largest size, so an axial tensor has a + 2b along its axis and a − b across it. At g = 2, 28.0 MHz splits a line by 1 mT. Vzz is the electric field gradient's principal value of largest size, and η is |Vxx − Vyy|/|Vzz|. In the methods other than HSE06, b and Vzz are from the principal values whose axes lie nearest to HSE06's. An atom's spin is the net spin, in electrons, of all the space that is nearer to it than to any other atom, so a vacancy's is shared among its neighbours. The parts by angular momentum are those within its PAW sphere, which misses much of a diffuse orbital and can take in some of a neighbour's. Places are in Å from the defect's middle. They and the axes are in the Cartesian frame of the primitive cell below. A small v is a vacancy.", "notes": ["In r²SCAN the spin has clearly less symmetry than the point group given, so the values there are means over unlike nuclei or directions.", "In r²SCAN the spin on its main atom has another shape than in HSE06, so the electronic state there is probably another one.", "In r²SCAN and PBEsol a level is partly filled, or a filled one lies above an empty one, so there the state isn't a gapped ground state at this spin.", "Spin lies in the d shell of Sc. Except in high-spin d⁵ and octahedral d³, the missing orbital term can change its couplings by up to a factor of three, or even their sign."], "structure_in_HSE06": {"in_words": "One Sc lies on a 6-fold site of Mg, with 6 O at 2.14 to 2.21 Å.", "atoms_as_element_x_y_z_spin": ["Sc 0.00 0.00 0.00 0.75", "O 0.00 2.14 0.00 0.00", "O 0.00 -2.14 0.00 0.00", "O 2.21 0.00 0.00 0.04", "O -2.21 0.00 0.00 0.04", "O 0.00 0.00 -2.21 0.04", "O 0.00 0.00 2.21 0.04"]}, "spin_on_all_atoms_by_element": {"HSE06": {"Mg": 0.07, "O": 0.18, "Sc": 0.75}, "DD-PBE0": {"Mg": 0.06, "O": 0.18, "Sc": 0.76}, "r²SCAN": {"Mg": 0.16, "O": 0.24, "Sc": 0.6}, "PBEsol": {"Mg": 0.3, "O": 0.3, "Sc": 0.4}}, "isotopes": {"⁴⁵Sc": {"I": "7/2", "γ/2π_MHz/T": 10.359, "Q_barn": -0.22, "natural_abundance_percent": 100.0, "tests_on_radicals": {"with pure d spin": {"all_electron_a_in_HSE06_MHz": -230, "VASP's_error_percent": {"HSE06": 3, "r²SCAN": -24, "PBEsol": 4}}, "with s-like spin": {"all_electron_a_in_HSE06_MHz": 1569, "VASP's_error_percent": {"HSE06": -4, "r²SCAN": 1, "PBEsol": -4}}, "VASP's_error_in_b_in_HSE06_percent": 13}}, "¹⁷O": {"I": "5/2", "γ/2π_MHz/T": -5.774, "Q_barn": -0.0256, "natural_abundance_percent": 0.038, "tests_on_radicals": {"with s-like spin": {"all_electron_a_in_HSE06_MHz": -275, "VASP's_error_percent": {"HSE06": 3, "r²SCAN": 15, "PBEsol": 6}}, "with pure p spin": {"all_electron_a_in_HSE06_MHz": -58.8, "VASP's_error_percent": {"HSE06": 5, "r²SCAN": 69, "PBEsol": 19}}, "VASP's_error_in_b_in_HSE06_percent": 2}}, "²⁵Mg": {"I": "5/2", "γ/2π_MHz/T": -2.608, "Q_barn": 0.199, "natural_abundance_percent": 10.0, "tests_on_radicals": {"with s-like spin": {"all_electron_a_in_HSE06_MHz": -177, "VASP's_error_percent": {"HSE06": 0, "r²SCAN": -6, "PBEsol": 0}}, "VASP's_error_in_b_in_HSE06_percent": 1}}}, "about_the_shells": "No symmetry was imposed on the runs. The approximate point group has those of the crystal's operations that keep the nearby atoms within 0.07 Å (0.2 Å in a flexible network, if its bonds match), and the main spins and their couplings within 15%, in HSE06 or on a mesh if one was run. Spins and tensors are averaged over it, since the supercell and its k-point often have less symmetry than the defect. Where they split like nuclei by more than that, the group found is too low. A shell is the nuclei of one element that lie about as far from the defect's middle and whose principal values match within about 5% of the largest, by symmetry or by chance. Its values are their mean, and its place, neighbours and axis are those of one of them. Only the defect's own atoms, those with the most spin and the most strongly coupled are given, and none that lies nearly as close to the defect's image in the next cell. The values are for one frozen structure, whose spin can be gathered on fewer atoms than ESR finds. A real centre that hops or tunnels between like distortions shows their average, and one on another of the host's sites may differ.", "approximate_point_group": "D4h", "shells": [{"nucleus": "⁴⁵Sc", "count": 1, "role": "the defect's own and the one with the most spin in HSE06", "place_Å": "0.00 0.00 0.00", "neighbours": "6 O at 2.14 to 2.21 Å", "spin_on_each_atom": {"HSE06": 0.752, "DD-PBE0": 0.761, "r²SCAN": 0.598, "PBEsol": 0.403}, "spin_in_its_sphere_in_HSE06": {"s": 0.006, "p": 0.007, "d": 0.753}, "isotropic_a_MHz": {"HSE06": -132, "DD-PBE0": -140, "r²SCAN": -61.4}, "core's_part_of_a_in_HSE06_MHz": -151, "axial_b_MHz": {"HSE06": -41.4, "DD-PBE0": -42.0, "r²SCAN": 16.2, "PBEsol": -22.9}, "principal_values_in_HSE06_MHz": [-215, -90.6, -90.6], "axis_of_b_in_HSE06": "0.00 1.00 0.00", "quadrupole_coupling_eQVzz/h_MHz": {"HSE06": -10.6, "DD-PBE0": -10.6, "r²SCAN": 23.5, "PBEsol": -0.08}, "η_in_HSE06": 0.0}, {"nucleus": "¹⁷O", "count": 4, "place_Å": "0.00 0.00 2.21", "from_the_nearest_atom_with_the_most_spin_Å": 2.21, "neighbours": "5 Mg at 2.02 to 2.11 Å and 1 Sc at 2.21 Å", "spin_on_each_atom": {"HSE06": 0.04, "DD-PBE0": 0.04, "r²SCAN": 0.016, "PBEsol": 0.024}, "spin_in_its_sphere_in_HSE06": {"p": 0.01}, "isotropic_a_MHz": {"HSE06": 1.42, "DD-PBE0": 1.04, "r²SCAN": -8.25, "PBEsol": -17.1}, "core's_part_of_a_in_HSE06_MHz": 2.15, "axial_b_MHz": {"HSE06": -4.36, "DD-PBE0": -4.32, "r²SCAN": 0.84, "PBEsol": -2.41}, "principal_values_in_HSE06_MHz": [-7.31, 5.99, 5.58], "axis_of_b_in_HSE06": "1.00 0.00 0.00", "quadrupole_coupling_eQVzz/h_MHz": {"HSE06": -0.75, "DD-PBE0": -0.76, "r²SCAN": 0.07, "PBEsol": -0.33}, "η_in_HSE06": 0.22}, {"nucleus": "¹⁷O", "count": 2, "place_Å": "0.00 2.14 0.00", "from_the_nearest_atom_with_the_most_spin_Å": 2.14, "neighbours": "5 Mg at 2.08 to 2.13 Å and 1 Sc at 2.14 Å", "spin_on_each_atom": {"HSE06": 0.002, "DD-PBE0": 0.002, "r²SCAN": 0.036, "PBEsol": 0.003}, "spin_in_its_sphere_in_HSE06": {"p": -0.006}, "isotropic_a_MHz": {"HSE06": 1.65, "DD-PBE0": 1.77, "r²SCAN": -9.95, "PBEsol": -16.7}, "core's_part_of_a_in_HSE06_MHz": -0.92, "axial_b_MHz": {"HSE06": -0.5, "DD-PBE0": -0.52, "r²SCAN": 1.71, "PBEsol": -0.25}, "principal_values_in_HSE06_MHz": [2.15, 2.15, 0.64], "axis_of_b_in_HSE06": "0.00 1.00 0.00", "quadrupole_coupling_eQVzz/h_MHz": {"HSE06": 0.92, "DD-PBE0": 0.94, "r²SCAN": 0.61, "PBEsol": 0.58}, "η_in_HSE06": 0.0}, {"nucleus": "¹⁷O", "count": 8, "place_Å": "-2.11 0.00 -4.21", "from_the_nearest_atom_with_the_most_spin_Å": 4.71, "neighbours": "6 Mg at 2.09 to 2.11 Å", "spin_on_each_atom": {"HSE06": 0.001, "DD-PBE0": 0.001, "r²SCAN": 0.001, "PBEsol": 0.003}, "isotropic_a_MHz": {"HSE06": -1.06, "DD-PBE0": -0.92, "r²SCAN": -6.98, "PBEsol": -15.2}, "core's_part_of_a_in_HSE06_MHz": 0.03, "axial_b_MHz": {"HSE06": -0.16, "DD-PBE0": -0.16, "r²SCAN": -0.06, "PBEsol": -0.09}, "principal_values_in_HSE06_MHz": [-1.38, -0.91, -0.89], "axis_of_b_in_HSE06": "0.55 0.00 0.83", "quadrupole_coupling_eQVzz/h_MHz": {"HSE06": 0.19, "DD-PBE0": 0.19, "r²SCAN": 0.11, "PBEsol": 0.09}, "η_in_HSE06": 0.04}, {"nucleus": "²⁵Mg", "count": 4, "place_Å": "2.11 0.00 -2.11", "from_the_nearest_atom_with_the_most_spin_Å": 2.98, "neighbours": "6 O at 2.10 to 2.11 Å", "spin_on_each_atom": {"HSE06": 0.011, "DD-PBE0": 0.01, "r²SCAN": 0.004, "PBEsol": 0.01}, "spin_in_its_sphere_in_HSE06": {"d": 0.002}, "isotropic_a_MHz": {"HSE06": 0.7, "DD-PBE0": 0.8, "r²SCAN": -1.92, "PBEsol": -4.37}, "axial_b_MHz": {"HSE06": -0.24, "DD-PBE0": -0.23, "r²SCAN": -0.12, "PBEsol": -0.13}, "principal_values_in_HSE06_MHz": [0.94, 0.94, 0.22], "axis_of_b_in_HSE06": "0.71 0.00 -0.71", "quadrupole_coupling_eQVzz/h_MHz": {"HSE06": 0.87, "DD-PBE0": 0.91, "r²SCAN": 1.41, "PBEsol": 1.16}}, {"nucleus": "¹⁷O", "count": 8, "place_Å": "-2.10 -2.10 -2.10", "from_the_nearest_atom_with_the_most_spin_Å": 3.64, "neighbours": "6 Mg at 2.10 to 2.11 Å", "spin_on_each_atom": {"HSE06": 0.001, "DD-PBE0": 0.001, "r²SCAN": 0.002, "PBEsol": 0.004}, "isotropic_a_MHz": {"HSE06": -0.14, "DD-PBE0": -0.09, "r²SCAN": -7.84, "PBEsol": -17.1}, "core's_part_of_a_in_HSE06_MHz": 0.03, "axial_b_MHz": {"HSE06": -0.25, "DD-PBE0": -0.25, "r²SCAN": -0.19, "PBEsol": -0.12}, "principal_values_in_HSE06_MHz": [-0.64, 0.13, 0.07], "axis_of_b_in_HSE06": "0.64 0.42 0.64", "quadrupole_coupling_eQVzz/h_MHz": {"HSE06": 0.04, "DD-PBE0": 0.04, "r²SCAN": 0.09, "PBEsol": 0.1}}], "agreement_between_methods": {"about": "Each is against HSE06. The overlap is 1 − Σ|s − s′|/Σ(|s| + |s′|) over all atoms, and is 1 where their spins are the same. The counts and the mean are over the shells above that have a principal value of 5 MHz or more in HSE06, and the mean is of the changes' sizes, in the principal value whose axis lies nearest to that of HSE06's largest.", "DD-PBE0": {"overlap_of_the_atoms'_spins": 0.99, "shells_with_the_same_sign_of_a": "2 of 2", "same_strongest_shell": true, "mean_change_in_the_largest_principal_value_percent": 4}, "r²SCAN": {"overlap_of_the_atoms'_spins": 0.72, "shells_with_the_same_sign_of_a": "1 of 2", "same_strongest_shell": true, "mean_change_in_the_largest_principal_value_percent": 48}, "PBEsol": {"overlap_of_the_atoms'_spins": 0.58, "shells_with_the_same_sign_of_a": "1 of 2", "same_strongest_shell": true, "mean_change_in_the_largest_principal_value_percent": 133}}, "host_crystal": {"space_group": "Fm-3m", "primitive_cell_Å": ["2.1019 -2.1019 0.0000", "-2.1019 0.0000 -2.1019", "2.1019 2.1019 0.0000"], "supercell_matrix": [[1, 4, 5], [-1, -2, 3], [3, -2, -1]], "nearest_image_Å": 12.6}, "run_times": ["a rough start in PBEsol or PBEsol+U, an HSE06 relaxation, and the couplings in HSE06 and then in the three other methods, in VASP (160 atoms): 3,836 s on 16 vCPUs (Intel Xeon)."]}